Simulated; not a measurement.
{"formula": "KTl2Cu2Br7", "space_group": "I4/mmm", "property": "band gap", "method": {"name": "HSE06, without phonons or spin–orbit coupling, but for the values that name the coupling", "program": "dft", "known_error": "In our tests HSE06 closed several narrow gaps, of up to 0.3 eV, and an optical one of 0.75 eV. A zero can also be false where the real crystal has a lower symmetry."}, "notes": ["The calculation keeps the crystal's symmetry, so it could miss a gap that needs orbitals or charges to order, or atoms to pair.", "The remaining notes are on the crystal's structure and ground state.", "r²SCAN binds monovalent Cu in halides too weakly against divalent Cu and the metal, by 0.3 to 0.5 eV for each Cu atom in our tests against measurement. So it makes the real CuCl, CuBr and CuI unstable, and halides with less Cu too stable."], "caution": "The crystal's structure or ground state is in some doubt; see the notes after the results.", "values": {"band_gap_eV": 0.0, "band_gap_with_spin_orbit_eV": 0.0}, "structure": {"cell": {"a": 5.073, "c": 25.967}, "sites": [["K", "2a", 0, 0, 0], ["Tl", "4e", 0, 0, 0.1807], ["Cu", "4e", 0, 0, 0.4015], ["Br", "2b", 0, 0, 0.5], ["Br", "4e", 0, 0, 0.305], ["Br", "8g", 0, 0.5, 0.0941]], "relaxed_in": "r²SCAN+rVV10", "starting_structure": "a calculated one from the Alexandria database"}, "ground_state": {"method": "r²SCAN+rVV10", "program": "dft", "energy_above_hull_meV_per_atom": 20, "band_gap_eV": 0.0, "band_gap_with_spin_orbit_eV": 0.0, "magnetic_order": "none"}, "notes_on_the_results": {"notes": ["When HSE06 is made self-consistent with spin–orbit coupling, there is still no gap.", "The remaining notes are on the crystal's structure and ground state.", "In our runs, under 1% of the halogen-rich crystals that began from a measured structure were metals without moments. So the real crystal may distort, split its valences or take moments, and have a gap, though HSE06 seldom opened one in such a metal's own structure."]}, "run_times": {"this_property": ["HSE06 single point with band energies (12 atoms, 64 k-points, bands at 4 k-points): 25 s on 16 vCPUs (Intel Xeon).", "HSE06 single point (12 atoms, 64 k-points): 24 s on 16 vCPUs (Intel Xeon).", "r²SCAN+SOC single point with band energies (12 atoms, 100 k-points, with a search for the band edges over many further k-points): 17 s on 16 vCPUs (Intel Xeon).", "HSE06+SOC single point with band energies (12 atoms, 64 k-points, bands at 1 k-point): 96 s on 32 vCPUs (Intel Xeon).", "r²SCAN single point, 2 runs (12 atoms): 6 s (25 k-points) and 20 s (256 k-points) on 4 vCPUs (Intel Xeon).", "r²SCAN single point with band energies (12 atoms, 128 k-points, bands at 91 k-points): 12 s on 16 vCPUs (Intel Xeon).", "Together these used 74 vCPU-minutes."]}}